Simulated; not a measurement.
{"formula": "ZrOS", "space_group": "P4/nmm", "property": "elastic stiffness", "method": {"name": "r²SCAN, from the stresses under strains of about 1% with the atoms relaxed, at 0 K", "program": "dft", "known_error": "In our tests of r²SCAN on semiconductors and insulators without moments, the bulk modulus was typically 6% from the measured one (167 crystals), and the shear modulus 4%, mostly too high (57)."}, "notes": ["The constants are the independent ones, in Voigt's notation, with x along a and y in the plane of a and b.", "The first three moduli are a polycrystal's, as Hill's means of Reuss's and Voigt's bounds, and they give the sound speeds and the Debye temperature. The hydrostatic bulk modulus is a single crystal's, in the limit of zero pressure. The minimum conductivity is Cahill's estimate of what vibrations alone would carry in the same solid fully disordered, at high temperature, and isn't the crystal's.", "An elastically stable crystal can still have unstable vibrations.", "The remaining notes are on the crystal's structure and ground state.", "A real form can lie above another if it is made at high pressure or temperature. DFT can also misrank two forms, as r²SCAN puts rutile above anatase, and hcp Co above bcc.", "The gap in r²SCAN is typically 20 to 30% too narrow, by our tests."], "caution": "The crystal's structure or ground state is in some doubt; see the notes after the results.", "structure": {"origin_choice": 2, "cell": {"a": 3.601, "c": 6.377}, "sites": [["Zr", "2c", 0.25, 0.25, 0.1958], ["O", "2a", 0.75, 0.25, 0], ["S", "2c", 0.25, 0.25, 0.6288]], "relaxed_in": "r²SCAN", "starting_structure": "a calculated one from the Materials Project"}, "values": {"bulk_modulus_GPa": 179, "shear_modulus_GPa": 93.2, "young_modulus_GPa": 238, "poisson_ratio": 0.28, "elastically_stable": true, "elastic_constants_GPa": {"C11": 295, "C12": 135, "C13": 117, "C33": 286, "C44": 95.9, "C66": 108}, "density_g_per_cm3": 5.6, "hydrostatic_bulk_modulus_GPa": 179, "bulk_modulus_bounds_GPa": [179, 179], "shear_modulus_bounds_GPa": [92.7, 93.6], "universal_anisotropy_index": 0.05, "bulk_over_shear_modulus": 1.92, "young_moduli_along_x_y_z_GPa": [216, 216, 222], "linear_compressibilities_along_x_y_z_per_TPa": [1.76, 1.76, 2.05], "longitudinal_sound_speed_km_per_s": 7.37, "transverse_sound_speed_km_per_s": 4.08, "mean_sound_speed_km_per_s": 4.55, "debye_temperature_K": 565, "minimum_lattice_thermal_conductivity_W_per_m_K": 1.5}, "measured": ["Measured on ZrOS (cubic, P213): density 4.87 g/cm³.", "Measured on ZrOS (phase not stated): density 4.87 g/cm³."], "ground_state": {"method": "r²SCAN", "program": "dft", "energy_above_hull_meV_per_atom": 29, "magnetic_order": "none"}, "notes_on_the_results": {"notes": ["The remaining notes are on the crystal's structure and ground state.", "The crystal lies 29 meV per atom above another structure of this formula, a measured one (COD 9009070) in space group P2_13."]}, "run_times": {"this_property": ["r²SCAN relaxation in a fixed cell for the elastic constants, 4 runs (6 atoms, 216 k-points, 4 steps): 8 to 19 s each on 4 vCPUs (AMD EPYC), summing to 46 s."]}}